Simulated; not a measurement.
{"formula": "CaB4O7", "space_group": "P2_1/c", "property": "relaxed structure and ground state", "method": {"name": "PBE+D3", "program": "dft", "in_general": "The crystal is relaxed with density functional theory in a plane-wave PAW code, using PBE+D3, with spin. That is PBE, a GGA functional, with the D3(BJ) correction for dispersion forces. DFT starts from a learned potential's guess (PET-MAD or PET-OMat) where that lies near the starting structure, and from the starting structure too where the guess goes far. A few collinear magnetic orders are tried wherever a moment survives, and the relaxation keeps the starting symmetry unless such an order lowers it. All this is at 0 K, for perfectly ordered crystals, without zero-point energy, spin–orbit coupling or a Hubbard U."}, "values": {"volume_Å3_per_atom": 9.97, "density_g_per_cm3": 2.71, "formation_energy_eV_per_atom": -2.642, "band_gap_eV": 5.8, "least_direct_gap_eV": 5.8, "magnetic_order": "none"}, "structure": {"cell": {"a": 7.822, "b": 9.914, "c": 14.454, "beta": 121.35}, "sites": [["Ca", "4e", 0.0142, 0.1168, 0.346], ["Ca", "4e", 0.3597, 0.0812, 0.064], ["B", "4e", 0.0839, 0.5689, 0.6812], ["B", "4e", 0.1263, 0.7097, 0.5504], ["B", "4e", 0.2238, 0.1083, 0.8019], ["B", "4e", 0.2267, 0.1794, 0.2097], ["B", "4e", 0.2761, 0.6716, 0.868], ["B", "4e", 0.2919, 0.585, 0.0351], ["B", "4e", 0.3049, 0.1075, 0.6543], ["B", "4e", 0.4369, 0.7077, 0.5412], ["O", "4e", 0.0089, 0.148, 0.926], ["O", "4e", 0.0718, 0.0244, 0.8015], ["O", "4e", 0.1223, 0.652, 0.0435], ["O", "4e", 0.1521, 0.2493, 0.2629], ["O", "4e", 0.1992, 0.0476, 0.1782], ["O", "4e", 0.2191, 0.5757, 0.916], ["O", "4e", 0.2195, 0.6693, 0.7609], ["O", "4e", 0.2597, 0.6365, 0.538], ["O", "4e", 0.2717, 0.0369, 0.7253], ["O", "4e", 0.3133, 0.0546, 0.5707], ["O", "4e", 0.3205, 0.2481, 0.6642], ["O", "4e", 0.3881, 0.7191, 0.4269], ["O", "4e", 0.3992, 0.1101, 0.9109], ["O", "4e", 0.4695, 0.6643, 0.0925]], "relaxed_in": "PBE+D3", "starting_structure": "a measured one from the Crystallography Open Database", "before_relaxation": {"space_group": "P2_1/c", "cell": {"a": 7.85, "b": 9.95, "c": 14.381, "beta": 120.96}, "sites": [["Ca", "4e", 0.0176, 0.1179, 0.3476], ["Ca", "4e", 0.3633, 0.0809, 0.0667], ["B", "4e", 0.083, 0.568, 0.681], ["B", "4e", 0.131, 0.709, 0.551], ["B", "4e", 0.221, 0.108, 0.802], ["B", "4e", 0.224, 0.18, 0.208], ["B", "4e", 0.278, 0.673, 0.869], ["B", "4e", 0.29, 0.586, 0.035], ["B", "4e", 0.303, 0.106, 0.654], ["B", "4e", 0.436, 0.707, 0.541], ["O", "4e", 0.008, 0.147, 0.926], ["O", "4e", 0.069, 0.025, 0.802], ["O", "4e", 0.121, 0.654, 0.044], ["O", "4e", 0.149, 0.25, 0.261], ["O", "4e", 0.197, 0.049, 0.178], ["O", "4e", 0.219, 0.577, 0.916], ["O", "4e", 0.221, 0.668, 0.761], ["O", "4e", 0.259, 0.637, 0.538], ["O", "4e", 0.272, 0.037, 0.725], ["O", "4e", 0.31, 0.054, 0.57], ["O", "4e", 0.317, 0.248, 0.663], ["O", "4e", 0.386, 0.719, 0.426], ["O", "4e", 0.397, 0.11, 0.912], ["O", "4e", 0.471, 0.665, 0.093]]}}, "measured": ["The calculation began from the structure of COD 1531019 (Zayakina and Brovkin, Kristallografiya, 1977)."], "notes_on_the_results": {"notes": ["Relaxed CaB₄O₇: space group P2_1/c, 96 atoms in the primitive cell, 9.97 Å³ per atom, 2.71 g/cm³", "Neighbours: Ca1 has 8 O at 2.34 to 2.91 Å [1 more O at 3.48 Å]. Ca2 has 8 O (7 at 2.26 to 2.56 and 1 at 3.13 Å) [1 more O at 3.30 Å]. B1, B3, B6 and B8 have 4 O at 1.42 to 1.54 Å. B2, B4, B5 and B7 have 3 O at 1.35 to 1.41 Å. O1 and O13 have 2 B at 1.41 to 1.54 Å (116 to 128° apart) and 2 Ca at 2.41 to 2.61 Å. O2, O4, O5, O6, O11 and O12 have 2 B at 1.36 to 1.52 Å (117 to 137° apart) and 1 Ca at 2.34 to 2.56 Å. O3 and O8 have 2 B (1 at 1.36 to 1.37 and 1 at 1.53 to 1.54 Å) (117 to 120° apart) and 1 Ca at 2.26 to 2.36 Å. O7 and O10 have 2 B at 1.35 to 1.47 Å (125 to 129° apart) and 1 Ca at 2.70 to 2.91 Å. O9 has 2 B at 1.37 and 1.52 Å (121° apart) and 2 Ca at 2.45 and 3.13 Å. O14 has 2 B at 1.42 and 1.43 Å (109° apart). The shortest Ca–B distance is 2.85 Å and Ca–Ca 3.88 Å.", "Formation energy: −2.642 eV per atom, from fcc Ca (space group Fm-3m), α-rhombohedral B (space group R-3m) and O₂ molecules.", "Magnetism: no moments survive from a start with parallel spins.", "Band gap (PBE+D3): 5.80 eV, direct, at Γ."]}, "run_times": {"this_calculation": ["The learned potential PET-MAD, first guess at the structure, which DFT may not use (96 atoms): 63 s on 4 vCPUs (AMD EPYC).", "PBE+D3 single point, 2 runs (96 atoms): 31 s (54 k-points) and 33 s (12 k-points, spin-polarised) on 16 vCPUs (Intel Xeon).", "PBE+D3 relaxation (96 atoms, 12 k-points, 9 steps): 22 s on 16 vCPUs (AMD EPYC).", "PBE+D3 single point with band energies, 2 runs (96 atoms, 12 k-points): 20 s (bands at 15 k-points) and 95 s (bands at 55 k-points) on 16 vCPUs.", "s-dftd3, D3 dispersion energies at several volumes (96 atoms): 2 s on 4 vCPUs (AMD EPYC).", "Together these used 58 vCPU-minutes."]}}